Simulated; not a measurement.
{"formula": "AgRh5Se8", "space_group": "F-43m", "property": "relaxed structure and formation energy", "method": {"name": "r²SCAN", "program": "dft", "known_error": "On compounds other than oxides and halides in our tests, it missed measured formation enthalpies by 0.06 eV per atom and volumes by 1.6% on average. Its competing phases and elements may have used any of our builds. Put on one zero, their energies agreed within 0.13 meV per atom in nine of ten, but about one magnetic run in fifty ended in another state."}, "notes": ["A learned potential took the relaxation's first steps, and DFT finished it. No distortion of lower symmetry was looked for, except any that an order of spins or orbitals brings, so the crystal may be unstable against one.", "The hull is built from a list of measured and predicted phases of these elements, in the same method. Most of those were relaxed by a learned potential and then loosely by DFT, which in a few left the potential's cell as it was.", "In our tests the cohesive energies of 22 transition metals missed by 0.4 eV per atom on average, and a compound carries its elements' errors in proportion.", "The states at the Fermi level are averaged over about 0.1 eV.", "A label such as Rh1 counts that element's sites, in the structure's order.", "The formation energy is relative to fcc Ag, fcc Rh and trigonal Se.", "Our list of phases has no other structure of this formula, so none was compared.", "The calculation leaves out spin–orbit coupling, which is strong on Rh, and can change or remove the moments, and with them the order and any gap.", "r²SCAN can give a metal moments that are too large, or that the real one lacks, and can choose the wrong order."], "structure": {"cell": {"a": 10.461}, "sites": [["Ag", "4a", 0, 0, 0], ["Rh", "4c", 0.25, 0.25, 0.25], ["Rh", "16e", 0.626, 0.626, 0.626], ["Se", "16e", 0.3848, 0.3848, 0.3848], ["Se", "16e", 0.86, 0.86, 0.86]], "relaxed_in": "r²SCAN", "before_relaxation": {"source": "a calculated one from the Alexandria database", "space_group": "F-43m", "cell": {"a": 10.527}, "sites": [["Ag", "4a", 0, 0, 0], ["Rh", "4c", 0.25, 0.25, 0.25], ["Rh", "16e", 0.6256, 0.6256, 0.6256], ["Se", "16e", 0.3842, 0.3842, 0.3842], ["Se", "16e", 0.8598, 0.8598, 0.8598]]}}, "values": {"formation_energy_eV_per_atom": -0.433, "energy_above_hull_meV_per_atom": 43, "cohesive_energy_eV_per_atom": 4.03, "band_gap_eV": 0.0, "states_at_fermi_level_per_eV_per_atom": 0.42, "unenhanced_sommerfeld_coefficient_mJ_per_K2_per_mol_of_atoms": 0.99, "density_g_per_cm3": 7.28, "volume_Å3_per_atom": 20.44, "magnetic_order": "antiferromagnetic", "kind_of_order_is_decided_in_this_method": true, "net_moment_μB_per_formula_unit": 0.0, "dimensions_of_bonding": 3, "is_polar": false, "nearest_neighbours_Å": {"Rh–Se": 2.44, "Ag–Se": 2.54}, "neighbours": {"Ag": "4 Se at 2.54 Å [AgSe₄ tetrahedron]", "Rh1": "4 Se at 2.44 Å [RhSe₄ tetrahedron]", "Rh2": "6 Se (3 at 2.46 and 3 at 2.53 Å) [RhSe₆ octahedron, angles 83 to 96°]", "Se1": "4 Rh (1 at 2.44 and 3 at 2.53 Å)", "Se2": "3 Rh at 2.46 Å and 1 Ag at 2.54 Å"}, "shortest_distances_of_other_pairs_Å": {"Rh–Rh": 3.67}, "lowest_mixture_of_other_formulas": [{"formula": "Rh2Se3", "space_group": "Pbcn", "share_of_atoms": 0.714, "formation_energy_eV_per_atom": -0.512, "structure_is_from": "the Materials Project"}, {"formula": "RhSe2", "space_group": "Pnma", "share_of_atoms": 0.214, "formation_energy_eV_per_atom": -0.517, "structure_is_from": "the Materials Project"}, {"formula": "Ag", "share_of_atoms": 0.071}], "energy_above_that_mixture_meV_per_atom": 43}, "notes_on_the_results": {"notes": ["Through its 4 Se, Ag shares corners with 12 Rh. Through its 4 Se, Rh1 shares corners with 12 Rh (Rh–Se–Rh 122°). Through its 6 Se, Rh2 shares edges with 6 Rh, and corners with 3 Ag and 3 Rh (Rh–Se–Rh 122°)."]}, "run_times": {"relaxation_and_ground_state": ["The learned potential PET-MAD, first guess at the structure, which DFT may not use (14 atoms): 10 s on 4 vCPUs (AMD EPYC).", "r²SCAN single point, 16 runs (14 atoms): from 12 s (3×3×3 k-mesh, spin-polarised) to 1.7 min (7×7×7 k-mesh, spin-polarised) on 4 vCPUs (Intel Xeon), summing to 10 min.", "r²SCAN single point, 8 runs (spin-polarised): from 15 s (28 atoms, 64 k-points, light settings) to 2.3 min (28 atoms, 216 k-points) on 16 vCPUs, summing to 6.4 min.", "r²SCAN relaxation, 9 runs (spin-polarised): from 28 s (14 atoms, 5×5×5 k-mesh, 9 steps) to 4.2 min (28 atoms, 150 k-points, 4 steps) on 16 vCPUs, summing to 15 min.", "r²SCAN relaxation, 2 runs (14 atoms, 5×5×5 k-mesh): 20 s (2 steps) and 26 s (4 steps) on 4 vCPUs (Intel Xeon).", "r²SCAN single point with band energies (28 atoms, 216 k-points, bands at 66 k-points, spin-polarised): 3.8 min on 16 vCPUs (Intel Xeon).", "Together these used 7.6 vCPU-hours."]}}